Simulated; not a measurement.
{"formula": "BaCuGaF6", "space_group": "C2", "property": "Bader charges", "method": {"name": "r²SCAN, with Bader's analysis of the density", "program": "our DFT code", "known_error": "In our tests on over 100 crystals, our DFT code's and VASP's mean charges of an element differed by 0.01 e in the median, and by about 0.3 e at most, in perchlorates, where our DFT code's match a calculation with all the electrons."}, "notes": ["A Bader charge is not an oxidation state: in a salt it's usually smaller, and in an alloy it also counts how the atoms share the space.", "Our own script averages the atoms' charges, and gives any maximum of the density on a bond between two like atoms of a non-metal or metalloid to those atoms.", "The remaining notes are on the crystal's structure and ground state.", "r²SCAN puts Cu's and Ag's filled d levels too high, so such a compound's gap is typically 1 to 2 eV too narrow, and can close."], "structure": {"cell": {"a": 5.566, "b": 9.66, "c": 5.245, "beta": 92.63}, "sites": [["Ba", "2a", 0, 0, 0], ["Cu", "2b", 0, 0.3341, 0.5], ["Ga", "2b", 0, 0.678, 0.5], ["F", "4c", 0.1785, 0.543, 0.3359], ["F", "4c", 0.1846, 0.821, 0.3366], ["F", "4c", 0.2258, 0.693, 0.7764]], "relaxed_in": "r²SCAN", "starting_structure": "a calculated one from the Alexandria database"}, "values": {"mean_charges_e": {"Ba": 1.77, "Cu": 0.8, "Ga": 2.19, "F": -0.79}, "mean_basin_volumes_Å3": {"Ba": 26.3, "Cu": 15.4, "Ga": 6.5, "F": 15.2}}, "ground_state": {"method": "r²SCAN", "program": "our DFT code", "energy_above_hull_meV_per_atom": 127, "magnetic_order": "none"}, "run_times": {"this_property": ["Our DFT code, r²SCAN single point with Bader charges (9 atoms, 300 k-points): 34 s on 4 vCPUs (AMD EPYC)."]}}